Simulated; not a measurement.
{"series": "Non-metal atoms through monolayer 1H-WSe₂ with two Se vacancies, one in each face and as close as they can be", "what_changes": "the atom", "about": "These values are gathered from the members' own records, and the series may have further members that aren't given here. A pair of members is compared in the methods that have both. The methods disagree on it if two put it in opposite orders, each by more than any stated margin, and it's otherwise too close to tell if one is within that margin. Signs are counted likewise. A percentage is null where the mean size is within the margin. Agreement between methods doesn't show that they're right.", "quantities": [{"quantity": "the barrier for one neutral atom to pass through, from where it lands on the upper face (0 where it falls into the opening; a low one can hide a deep trap, as it leaves out the energy to get away), in eV", "methods_and_checks": ["Plane-wave PAW DFT in VASP 6.6.1, on a neutral, free-standing sheet. r²SCAN+rVV10 (in TaS₂ and NbS₂, rev-vdW-DF2) relaxed the minima and paths, which the learned potential PET-MAD-S 1.6 proposed, and the other functionals are single points at its structures. Energies are static, with no zero-point terms. This kind missed its only measured barrier: r²SCAN+rVV10 gives 4.2 eV for H through flat graphene, four times the 1.0 eV that one lab infers for it (Sun et al., arXiv:1912.09220), perhaps of another process. H's binding to graphene is within 3% of a value inferred from its lifetime on graphite, and Si's bond in graphene's vacancy within 4% of its imaged length. Six of seven observed sites or moments are right. The exception is H on h-BN, which is seen on B in a thin film, and here rests unbonded. Nothing is checked for the chalcogenides, or for a barrier at a defect. The search can miss a lower path or minimum. Two random cases that were searched again, harder and from another seed, gave the same within 1 meV, which is too few to say how often. The cell's size is still untested for atoms. The other functionals are at the main one's lattice constant, so part of their spread is strain. In graphene and h-BN, RPBE gains about 0.8 eV for each Å by which the sheet's bonds lengthen in all, which can be most of a low barrier, and rev-vdW-DF2 a third of that. "], "members": [{"member": "H", "note": "In r²SCAN+rVV10 the top lies 2.0 eV under the free atom, so the barrier and any rate are only those of moving between two bound sites, and not of getting free. In r²SCAN+rVV10 the opening holds the atom 2.1 eV more tightly than the perfect sheet's face does, so getting away costs more than passing.", "r²SCAN+rVV10": 0.5, "HSE06+D3(BJ)": 0.51, "rev-vdW-DF2": 0.5, "RPBE+D3(0)": 0.55}, {"member": "B", "note": "In r²SCAN+rVV10 the top lies 5.3 eV under the free atom, so the barrier and any rate are only those of moving between two bound sites, and not of getting free. In r²SCAN+rVV10 the opening holds the atom 3.7 eV more tightly than the perfect sheet's face does, so getting away costs more than passing.", "r²SCAN+rVV10": 0.45, "HSE06+D3(BJ)": 0.49, "rev-vdW-DF2": 0.51, "RPBE+D3(0)": 0.54}, {"member": "C", "note": "In r²SCAN+rVV10 the top lies 7.9 eV under the free atom, so the barrier and any rate are only those of moving between two bound sites, and not of getting free.", "r²SCAN+rVV10": 0.29, "HSE06+D3(BJ)": 0.28, "rev-vdW-DF2": 0.35, "RPBE+D3(0)": 0.37}, {"member": "O", "note": "In r²SCAN+rVV10 the top lies 5.5 eV under the free atom, so the barrier and any rate are only those of moving between two bound sites, and not of getting free. In r²SCAN+rVV10 the cell's moment is 0 μB at the upper landing and 2 at the top, so the barrier assumes that the spin changes freely on the way. In r²SCAN+rVV10 the opening holds the atom 4.7 eV more tightly than the perfect sheet's face does, so getting away costs more than passing.", "r²SCAN+rVV10": 1.57, "HSE06+D3(BJ)": 1.48, "rev-vdW-DF2": 1.74, "RPBE+D3(0)": 1.78}, {"member": "F", "note": "In r²SCAN+rVV10 the top lies 1.9 eV under the free atom, so the barrier and any rate are only those of moving between two bound sites, and not of getting free. In r²SCAN+rVV10 the opening holds the atom 2.5 eV more tightly than the perfect sheet's face does, so getting away costs more than passing.", "r²SCAN+rVV10": 2.14, "HSE06+D3(BJ)": 2.05, "rev-vdW-DF2": 2.14, "RPBE+D3(0)": 2.19}, {"member": "Si", "note": "In r²SCAN+rVV10 the top lies 2.4 eV under the free atom, so the barrier and any rate are only those of moving between two bound sites, and not of getting free. From above the atom first stopped at a height of 2.0 Å, but a way with no hump of over 0.1 eV leads on from there to a minimum that is 0.76 eV lower, in r²SCAN+rVV10 on the quicker settings. So that minimum is taken as the landing. In r²SCAN+rVV10 the opening holds the atom 3.0 eV more tightly than the perfect sheet's face does, so getting away costs more than passing.", "r²SCAN+rVV10": 1.77, "HSE06+D3(BJ)": 1.78, "rev-vdW-DF2": 1.75, "RPBE+D3(0)": 1.71}, {"member": "P", "note": "In r²SCAN+rVV10 the top lies 3.4 eV under the free atom, so the barrier and any rate are only those of moving between two bound sites, and not of getting free. From above the atom first stopped at a height of 1.7 Å, but a way with no hump of over 0.1 eV leads on from there to a minimum that is 0.28 eV lower, in r²SCAN+rVV10 on the quicker settings. So that minimum is taken as the landing. In r²SCAN+rVV10 the opening holds the atom 4.2 eV more tightly than the perfect sheet's face does, so getting away costs more than passing.", "r²SCAN+rVV10": 1.25, "HSE06+D3(BJ)": 1.23, "rev-vdW-DF2": 1.35, "RPBE+D3(0)": 1.33}, {"member": "S", "note": "In r²SCAN+rVV10 the top lies 3.9 eV under the free atom, so the barrier and any rate are only those of moving between two bound sites, and not of getting free. In r²SCAN+rVV10 the cell's moment is 0 μB at the upper landing and 2 at the top, so the barrier assumes that the spin changes freely on the way. In r²SCAN+rVV10 the opening holds the atom 4.3 eV more tightly than the perfect sheet's face does, so getting away costs more than passing.", "r²SCAN+rVV10": 2.04, "HSE06+D3(BJ)": 1.98, "rev-vdW-DF2": 2.3, "RPBE+D3(0)": 2.25}, {"member": "Cl", "r²SCAN+rVV10": 3.21, "HSE06+D3(BJ)": 3.16, "rev-vdW-DF2": 3.14, "RPBE+D3(0)": 3.2}, {"member": "Se", "note": "In r²SCAN+rVV10 the top lies 2.4 eV under the free atom, so the barrier and any rate are only those of moving between two bound sites, and not of getting free. In r²SCAN+rVV10 the cell's moment is 0 μB at the upper landing and 2 at the top, so the barrier assumes that the spin changes freely on the way. In r²SCAN+rVV10 the opening holds the atom 3.8 eV more tightly than the perfect sheet's face does, so getting away costs more than passing. The guest is one of the sheet's own elements, so it can fill an empty site, or change places with one of the sheet's atoms. Only its own passage was searched, and such an exchange may be far easier, so no rate is given.", "r²SCAN+rVV10": 2.66, "HSE06+D3(BJ)": 2.54, "rev-vdW-DF2": 2.91, "RPBE+D3(0)": 2.84}, {"member": "Br", "note": "In r²SCAN+rVV10 the top lies 0.5 eV over the free atom, so a landed atom leaves the sheet more easily than it passes, unless leaving has as high a barrier, which wasn't calculated. The top of the path lies at 0.45 eV from the free guest in r²SCAN+rVV10's final single points on the coarser mesh, but at 0.22 on the quicker settings, so either the softer datasets matter that much, or one of those runs is in another state.", "r²SCAN+rVV10": 3.14, "HSE06+D3(BJ)": 2.88, "rev-vdW-DF2": 3.1, "RPBE+D3(0)": 3.31}], "agreement": {"margin": 0.1, "all methods": {"on_each_member's_sign": {"agree": 11, "disagree": 0}, "on_each_pair's_order": {"agree": 51, "disagree": 1, "too_close_to_tell": 3}}, "HSE06+D3(BJ) against r²SCAN+rVV10": {"on_each_member's_sign": {"agree": 11, "disagree": 0}, "on_each_pair's_order": {"agree": 52, "disagree": 0, "too_close_to_tell": 3}, "mean_difference": -0.0582, "mean_absolute_difference_as_percent_of_the_mean_size": 4.0, "mean_absolute_difference_in_changes_between_members_as_percent_of_their_mean_size": 7.4}, "rev-vdW-DF2 against r²SCAN+rVV10": {"on_each_member's_sign": {"agree": 11, "disagree": 0}, "on_each_pair's_order": {"agree": 51, "disagree": 0, "too_close_to_tell": 4}, "mean_difference": 0.07, "mean_absolute_difference_as_percent_of_the_mean_size": 5.4, "mean_absolute_difference_in_changes_between_members_as_percent_of_their_mean_size": 10.7}, "RPBE+D3(0) against r²SCAN+rVV10": {"on_each_member's_sign": {"agree": 11, "disagree": 0}, "on_each_pair's_order": {"agree": 51, "disagree": 0, "too_close_to_tell": 4}, "mean_difference": 0.0955, "mean_absolute_difference_as_percent_of_the_mean_size": 6.3, "mean_absolute_difference_in_changes_between_members_as_percent_of_their_mean_size": 8.4}}}, {"quantity": "the atom's binding energy in the deepest minimum that was found at the opening with the sheet's atoms in their places, from the free atom (positive where it binds), in eV", "methods_and_checks": ["Plane-wave PAW DFT in VASP 6.6.1, on a neutral, free-standing sheet. r²SCAN+rVV10 (in TaS₂ and NbS₂, rev-vdW-DF2) relaxed the minima and paths, which the learned potential PET-MAD-S 1.6 proposed, and the other functionals are single points at its structures. Energies are static, with no zero-point terms. This kind missed its only measured barrier: r²SCAN+rVV10 gives 4.2 eV for H through flat graphene, four times the 1.0 eV that one lab infers for it (Sun et al., arXiv:1912.09220), perhaps of another process. H's binding to graphene is within 3% of a value inferred from its lifetime on graphite, and Si's bond in graphene's vacancy within 4% of its imaged length. Six of seven observed sites or moments are right. The exception is H on h-BN, which is seen on B in a thin film, and here rests unbonded. Nothing is checked for the chalcogenides, or for a barrier at a defect. The search can miss a lower path or minimum. Two random cases that were searched again, harder and from another seed, gave the same within 1 meV, which is too few to say how often. The cell's size is still untested for atoms. The other functionals are at the main one's lattice constant, so part of their spread is strain. In graphene and h-BN, RPBE gains about 0.8 eV for each Å by which the sheet's bonds lengthen in all, which can be most of a low barrier, and rev-vdW-DF2 a third of that. "], "members": [{"member": "H", "r²SCAN+rVV10": 2.53, "HSE06+D3(BJ)": 2.6, "rev-vdW-DF2": 2.51, "RPBE+D3(0)": 2.35}, {"member": "B", "r²SCAN+rVV10": 5.73, "HSE06+D3(BJ)": 6.01, "rev-vdW-DF2": 5.51, "RPBE+D3(0)": 5.34}, {"member": "C", "r²SCAN+rVV10": 8.23, "HSE06+D3(BJ)": 8.54, "rev-vdW-DF2": 8.17, "RPBE+D3(0)": 7.87}, {"member": "O", "r²SCAN+rVV10": 7.06, "HSE06+D3(BJ)": 6.84, "rev-vdW-DF2": 7.25, "RPBE+D3(0)": 6.66}, {"member": "F", "r²SCAN+rVV10": 4.06, "HSE06+D3(BJ)": 3.81, "rev-vdW-DF2": 4.1, "RPBE+D3(0)": 3.54}, {"member": "Si", "r²SCAN+rVV10": 4.21, "HSE06+D3(BJ)": 4.84, "rev-vdW-DF2": 4.04, "RPBE+D3(0)": 3.81}, {"member": "P", "r²SCAN+rVV10": 4.62, "HSE06+D3(BJ)": 5.2, "rev-vdW-DF2": 4.61, "RPBE+D3(0)": 4.32}, {"member": "S", "r²SCAN+rVV10": 5.96, "HSE06+D3(BJ)": 6.42, "rev-vdW-DF2": 5.97, "RPBE+D3(0)": 5.54}, {"member": "Cl", "r²SCAN+rVV10": 3.26, "HSE06+D3(BJ)": 3.58, "rev-vdW-DF2": 3.22, "RPBE+D3(0)": 2.79}, {"member": "Se", "r²SCAN+rVV10": 5.06, "HSE06+D3(BJ)": 5.62, "rev-vdW-DF2": 5.09, "RPBE+D3(0)": 4.67}, {"member": "Br", "note": "The top of the path lies at 0.45 eV from the free guest in r²SCAN+rVV10's final single points on the coarser mesh, but at 0.22 on the quicker settings, so either the softer datasets matter that much, or one of those runs is in another state.", "r²SCAN+rVV10": 2.63, "HSE06+D3(BJ)": 3.1, "rev-vdW-DF2": 2.59, "RPBE+D3(0)": 2.18}], "agreement": {"margin": 0.1, "all methods": {"on_each_member's_sign": {"agree": 11, "disagree": 0}, "on_each_pair's_order": {"agree": 53, "disagree": 1, "too_close_to_tell": 1}}, "HSE06+D3(BJ) against r²SCAN+rVV10": {"on_each_member's_sign": {"agree": 11, "disagree": 0}, "on_each_pair's_order": {"agree": 54, "disagree": 0, "too_close_to_tell": 1}, "mean_difference": 0.292, "mean_absolute_difference_as_percent_of_the_mean_size": 7.8, "mean_absolute_difference_in_changes_between_members_as_percent_of_their_mean_size": 16.4}, "rev-vdW-DF2 against r²SCAN+rVV10": {"on_each_member's_sign": {"agree": 11, "disagree": 0}, "on_each_pair's_order": {"agree": 53, "disagree": 0, "too_close_to_tell": 2}, "mean_difference": -0.0264, "mean_absolute_difference_as_percent_of_the_mean_size": 1.6, "mean_absolute_difference_in_changes_between_members_as_percent_of_their_mean_size": 5.6}, "RPBE+D3(0) against r²SCAN+rVV10": {"on_each_member's_sign": {"agree": 11, "disagree": 0}, "on_each_pair's_order": {"agree": 54, "disagree": 0, "too_close_to_tell": 1}, "mean_difference": -0.389, "mean_absolute_difference_as_percent_of_the_mean_size": 8.0, "mean_absolute_difference_in_changes_between_members_as_percent_of_their_mean_size": 4.6}}}]}